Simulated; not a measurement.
{"formula": "Na2Si2O5", "space_group": "P2_1/c", "property": "relaxed structure and formation energy", "method": {"name": "r²SCAN", "program": "dft", "known_error": "On oxides and halides in our tests, it missed measured formation enthalpies by 0.07 eV per atom and volumes by 1% on average. Its competing phases and elements may have used any of our builds. Put on one zero, their energies agreed within 0.13 meV per atom in nine of ten, but about one magnetic run in fifty ended in another state."}, "notes": ["A learned potential took the relaxation's first steps, and DFT finished it. No distortion of lower symmetry was looked for, except any that an order of spins or orbitals brings, so the crystal may be unstable against one.", "The hull is built from a list of measured and predicted phases of these elements, in the same method. Most of those were relaxed by a learned potential and then loosely by DFT, which in a few left the potential's cell as it was.", "A label such as Na1 counts that element's sites, in the structure's order.", "The formation energy is relative to bcc Na, diamond Si and O₂ molecules.", "The gap in r²SCAN is typically 20 to 30% too narrow, by our tests."], "values": {"formation_energy_eV_per_atom": -2.728, "energy_above_hull_meV_per_atom": 0, "cohesive_energy_eV_per_atom": 5.58, "band_gap_eV": 5.26, "gap_is_direct": false, "least_direct_gap_eV": 5.27, "density_g_per_cm3": 2.6, "volume_Å3_per_atom": 12.95, "magnetic_order": "none", "dimensions_of_bonding": 3, "is_polar": false, "nearest_neighbours_Å": {"Si–O": 1.58, "Na–O": 2.29}, "neighbours": {"Na1": "5 O at 2.29 to 2.58 Å [distorted NaO₅ trigonal bipyramid]", "Na2": "6 O at 2.37 to 2.56 Å", "Si1 and Si2": "4 O at 1.58 to 1.65 Å [SiO₄ tetrahedron, angles 105 to 116°]", "O1, O3 and O5": "2 Si at 1.64 to 1.65 Å (135 to 136° apart) and 1 Na at 2.40 to 2.47 Å", "O2 and O4": "1 Si at 1.58 to 1.59 Å and 4 Na at 2.29 to 2.58 Å"}, "shortest_distances_of_other_pairs_Å": {"Na–Si": 2.95, "Si–Si": 3.03, "Na–Na": 3.09}, "lowest_mixture_of_other_formulas": [{"formula": "Na6Si8O19", "space_group": "P2_1/c", "share_of_atoms": 0.733, "formation_energy_eV_per_atom": -2.775, "structure_is_from": "the Materials Project"}, {"formula": "Na2SiO3", "space_group": "Cmc2_1", "share_of_atoms": 0.267, "formation_energy_eV_per_atom": -2.555, "structure_is_from": "the Materials Project"}], "energy_above_that_mixture_meV_per_atom": -11}, "measured": ["Measured at an unlisted temperature: a = 8.133 Å, b = 4.848 Å, c = 12.329 Å and β = 104.24° (Pant, Acta Crystallographica B, 1968; COD 9011085). The relaxed volume is 1.1% smaller. In the measured cell, the relaxed fractional coordinates put every atom within 0.04 Å of its measured place.", "Measured: density 2.56 g/cm³ (β, direct density measurement).", "Measured: density 2.48 g/cm³ (natrosilite (β), measured specific gravity).", "Measured: density 2.6 g/cm³ (monoclinic).", "Measured: formation enthalpy -589.8 kcal/mol (β, 298 K, form stable up to 951 K).", "Measured: formation enthalpy -2473.6 kJ/mol (monoclinic, 298 K).", "Measured: volume 12.80 Å³/atom (diffraction).", "Measured: volume 13.64 Å³/atom (diffraction)."], "structure": {"cell": {"a": 8.109, "b": 4.835, "c": 12.255, "beta": 104.01}, "sites": [["Na", "4e", 0.1204, 0.2467, 0.0565], ["Na", "4e", 0.363, 0.7246, 0.5275], ["Si", "4e", 0.0975, 0.7031, 0.2232], ["Si", "4e", 0.4728, 0.6817, 0.8183], ["O", "4e", 0.0485, 0.1252, 0.7326], ["O", "4e", 0.1103, 0.7323, 0.5986], ["O", "4e", 0.2743, 0.7457, 0.8202], ["O", "4e", 0.4055, 0.244, 0.5629], ["O", "4e", 0.4837, 0.1469, 0.2865]], "relaxed_in": "r²SCAN", "before_relaxation": {"source": "a measured one from the Crystallography Open Database", "space_group": "P2_1/c", "cell": {"a": 8.133, "b": 4.848, "c": 12.329, "beta": 104.24}, "sites": [["Na", "4e", 0.1207, 0.2467, 0.0564], ["Na", "4e", 0.3628, 0.7252, 0.5274], ["Si", "4e", 0.0971, 0.7052, 0.2232], ["Si", "4e", 0.4723, 0.6842, 0.8176], ["O", "4e", 0.0463, 0.1202, 0.7328], ["O", "4e", 0.1089, 0.732, 0.5992], ["O", "4e", 0.2743, 0.7461, 0.819], ["O", "4e", 0.4067, 0.245, 0.5638], ["O", "4e", 0.4845, 0.1413, 0.2854]]}}, "notes_on_the_results": {"notes": ["Through its 5 O, Na1 shares edges with 4 Na and 1 Si, and corners with 4 Na (Na–O–Na 107 to 155°) and 4 Si. Through its 6 O, Na2 shares edges with 4 Na and 2 Si, and corners with 4 Na (Na–O–Na 107 to 157°) and 4 Si. Through its 4 O, Si1 shares an edge with 1 Na, and corners with 5 Na and 3 Si (Si–O–Si 135 to 136°). Through its 4 O, Si2 shares edges with 2 Na, and corners with 3 Na and 3 Si (Si–O–Si 135°).", "Another structure of this formula, a measured one (COD 1533028) in space group Pna2_1, lies 2 meV per atom above the crystal, which counts as a tie, and has nearly the same volume.", "The relaxed crystal is itself among the listed phases, one from the Materials Project, and the Materials Project or the COD lists a sample in its space group.", "No moments survive from a start with parallel spins.", "The band gap is indirect, from the zone-boundary point k = (0.5, 0.5, 0) to Γ. The least direct gap lies at Γ. Here k is in the reciprocal axes of the conventional cell."]}, "run_times": {"relaxation_and_ground_state": ["The learned potential PET-MAD, first guess at the structure, which DFT may not use (36 atoms): 14 s on 4 vCPUs (AMD EPYC).", "r²SCAN single point, 2 runs (36 atoms): 18 s (24 k-points, spin-polarised) and 59 s (96 k-points) on 4 vCPUs.", "r²SCAN relaxation (36 atoms, 24 k-points, 5 steps): 37 s on 4 vCPUs (Intel Xeon Platinum 8375C).", "r²SCAN single point with band energies, 2 runs (36 atoms, 24 k-points): 32 s (bands at 20 k-points) and 39 s (bands at 72 k-points) on 4 vCPUs (Intel Xeon 6975P-C).", "Together these used 13 vCPU-minutes."]}}